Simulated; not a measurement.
{"formula": "NiCu", "space_group": "P-6m2", "property": "optical response and colour of a metal", "method": {"name": "r²SCAN", "program": "dft", "known_error": "In our tests on 21 metals, its reflectance near 633 nm missed the measured one by 4 percentage points in the median, but by 19 to 28 in copper, TiN and AuAl₂, and in an earlier test by 38 in VN."}, "notes": ["The spectrum is that of independent particles, without local fields or spin–orbit coupling. The free electrons' damping isn't calculated, but taken as 0.1 eV. The transitions between bands are smeared by 0.1 eV, and their lifetimes, which would smooth peaks and dips, are left out.", "A reflectance is a flat surface's at normal incidence, and the colour is that of its mirror reflection in daylight. They and ε are means over polarisations. The film is free-standing and has that mean ε, and the sunlight is AM1.5G. The sphere is far smaller than the wavelength, and a value for a range is a mean over photon energy.", "r²SCAN puts the filled d bands of Cu too high, so any transitions from them begin too low, in a true metal by some tenths of an eV. These are the figures of the magnetic order that is given, and can change much with that order. The plasma energy and colour can be far off if the moments are false.", "The lowest plasmon is taken as the first energy at which ε₁ rises through zero with an ε₂ under 2, or under 5 if that zero is sharp. The strongest peak of energy loss can lie far higher. Over 8 eV ε₁ often grazes zero, so the plasmon can be many eV wide, and another zero could have counted. Its energy hasn't been tested against measurement."], "caution": "The crystal's structure or ground state is in some doubt; see the notes after the results.", "values": {"unscreened_plasma_energy_of_free_electrons_eV": 5.7, "least_unscreened_plasma_energy_over_polarisations_eV": 5.06, "polarisation_of_plasmon_and_onset": "across c", "lowest_plasmon_eV": 13.06, "interband_onset_eV": null, "reflectance_percent": {"450 nm": 60, "550 nm": 64, "633 nm": 66, "650 nm": 66}, "permittivity_at_633_nm": {"ε1": -11, "ε2": 22}, "interband_ε2": {"0.5 eV": 54, "0.75 eV": 44, "1 eV": 35, "1.25 eV": 30, "1.5 eV": 28, "2 eV": 21, "3 eV": 10, "5 eV": 5.0}, "plasmonic_quality_−ε1/ε2_at_633_nm": 0.48, "colour_CIELAB": {"L*": 84, "a*": 0, "b*": 4, "C*": 4}, "sunlight_absorbed_by_an_opaque_piece_percent": 32, "daylight_through_a_10_nm_film_percent": 22, "width_of_hyperbolic_range_eV": 0.0, "absorption_of_a_small_sphere_in_water_um2_per_um3": {"400 to 700 nm": 17, "700 to 1350 nm": 4.3}, "mean_interband_ε2_from_800_to_2500_nm": 37}, "structure": {"cell": {"a": 2.474, "c": 4.112}, "sites": [["Ni", "1a", 0, 0, 0], ["Cu", "1d", "1/3", "2/3", 0.5]], "relaxed_in": "r²SCAN", "starting_structure": "a calculated one from the Alexandria database"}, "ground_state": {"method": "r²SCAN", "program": "dft", "energy_above_hull_meV_per_atom": 56, "magnetic_order": "antiferromagnetic", "kind_of_order_is_decided_in_this_method": false}, "notes_on_the_results": {"notes": ["The free electrons' plasma energy is 5.70 eV (6.0 across c and 5.1 along c). The plasmon is given for light polarised across c, where the crystal conducts best. That polarisation's ε₁ first rises through zero at 4.92 eV, but with an ε₂ of 4.8 that is too damped to count as a plasmon. With such a loss a zero counts only if its width is under a fifth of its energy, and this one's width is 1.29 eV. The lowest zero that is sharp, or has little loss, is the plasmon at 13.06 eV.", "Up to 8 eV, the mean ε₂ of the transitions between bands has a local peak of 9.0 at 5.3 eV. For light polarised across c, the ε₂ of the transitions between bands is already over 1 at 0.3 eV, the lowest energy that is looked at, so no onset is given. A clear window, in which it stays under 1 just above the plasmon, is looked for only where the plasmon lies under 5 eV.", "At 633 nm, depending on the polarisation, it reflects 65% across c and 68% along c, a contrast of 2 points by the unrounded values.", "Between 0.5 and 5 eV, a small sphere of it in water absorbs with its most prominent peak at 4.58 eV, where its cross-section for each volume is 84 μm² per μm³ and ε is −1.9 + 5.3i for the polarisation that absorbs most. The sphere's plasmon needs ε₁ near −3.5 and a small ε₂.", "From 4.72 eV to 4.91 eV, ε₁ is negative for one polarisation and positive for another. But to count as hyperbolic it has to be larger in size than ε₂ in both, and no such range is 0.05 eV wide. Within that stretch it comes nearest at 4.80 eV, where ε is −0.84 + 4.7i across c and 0.66 + 4.1i along c.", "The remaining notes are on the crystal's structure and ground state.", "Another structure of this formula, one from the Materials Project in space group R-3m, lies 17 meV per atom below the crystal.", "The magnetic order is undecided, since the lowest states are too close to rank with confidence. DFT often gives a metal weak moments that the real one lacks, so this one's may not be real."]}, "run_times": {"this_property": ["r²SCAN single point with independent-particle optics (4 atoms, 5,832 k-points, 26 empty bands, spin-polarised): 45 min on 4 vCPUs (AMD EPYC)."]}}